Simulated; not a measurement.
{"formula": "SrFe2I8", "space_group": "C2/m", "property": "refractive index and optical absorption", "method": {"name": "r²SCAN+U+rVV10 by independent particles, moved to HSE06's gap, without excitons, local fields, phonons or spin–orbit coupling", "program": "dft", "known_error": "We have no test on magnets, and in our tests on 54 other crystals with direct gaps over 1.2 eV, it missed the refractive index measured below the gap by 3% on average."}, "notes": ["In a magnet one shift for all transitions is crude, and those within an ion's own shell, which colour many such crystals, are missing. Local fields would lower the index and the absorption most for light polarised perpendicular to its chains. If p, d or f levels of I form a band edge, spin–orbit coupling mixes them, which can brighten a weak or forbidden transition, though not one that parity forbids.", "The onsets share the error of HSE06's gap. In our tests on 44 magnetic insulators of 3d metals, HSE06 missed the measured gap, mostly an edge of absorption, by 0.7 eV on average, and was usually too wide.", "The remaining notes are on the crystal's structure and ground state.", "In our tests on five chlorides and bromides, the gap in r²SCAN with a U was up to 1.5 eV too narrow.", "r²SCAN+U+rVV10 can choose the wrong magnetic order, or give one to a crystal that really has none."], "caution": "Some of these results are doubtful; see the notes after them.", "values": {"refractive_index_at_long_wavelengths": 2.11, "electronic_permittivity": 4.46, "refractive_index_at_589_nm": 2.51, "refractive_index_at_589_nm_by_polarisation": {"along b": 2.32, "at 28° from c": 2.44, "at 33° from a": 2.74}, "birefringence_at_long_wavelengths": 0.128, "birefringence_at_589_nm": 0.417, "abbe_number": null, "onset_of_direct_absorption_at_1_per_μm_eV": 2.19, "onset_above_band_gap_eV": 0.05, "onset_of_direct_absorption_at_10_per_μm_eV": 2.36, "direct_absorption_at_589_nm_per_μm": 0, "efficiency_of_an_ideal_solar_cell_0.5_μm_thick_by_direct_absorption_percent": 18.4}, "structure": {"cell": {"a": 15.408, "b": 8.549, "c": 7.165, "beta": 94.79}, "sites": [["Sr", "2a", 0, 0, 0], ["Fe", "4i", 0.178, 0, 0.6293], ["I", "4i", 0.1817, 0, 0.2709], ["I", "4i", 0.3329, 0, 0.7695], ["I", "8j", 0.0938, 0.2444, 0.7308]], "relaxed_in": "r²SCAN+U+rVV10 (U = 2.5 eV on Fe)", "starting_structure": "a calculated one from the Alexandria database"}, "ground_state": {"method": "r²SCAN+U+rVV10", "program": "dft", "energy_above_hull_meV_per_atom": 89, "magnetic_order": "antiferromagnetic"}, "notes_on_the_results": {"notes": ["Every transition is moved up by 0.70 eV, which makes the least direct gap 2.15 eV, as in HSE06. That is also its band gap, to within 0.02 eV.", "The transition across r²SCAN+U+rVV10's least direct gap is forbidden or nearly so: its Kane energy 2|p|²/m is under 0.01 eV. The first transition at that point whose mean Kane energy is 1 eV or more lies 3.03 eV higher.", "The polarisations' onsets lie close together: their spread, from where one reaches 1 per μm to where all do, is 0.07 eV.", "Up to 9 eV, the mean ε₂, smoothed by 0.1 eV, has peaks of 4.0 at 2.6 eV, 1.8 at 4.4 eV, 2.3 at 5.7 eV and 6.1 at 8.2 eV.", "The mean index rises by 0.3147 from 656 to 486 nm, for an Abbe number of 4.8, which doesn't count, since the crystal absorbs at or near those wavelengths.", "Sunlight (AM1.5G) offers 11.6 mA/cm² above the band gap of 2.14 eV, of which a film 500 nm thick on a mirror, with no reflection at its front, absorbs 10.9. With only the radiative loss of a perfect absorber with that gap, a film's efficiency would be 18.4%.", "Spin–orbit coupling, which is left out, narrows the band gap by an estimated 0.09 eV, and may move the onsets by as much. The absorption at 589 nm could then be much stronger.", "The remaining notes are on the crystal's structure and ground state.", "The crystal's relaxation moved far from the starting structure."]}, "run_times": {"this_property": ["HSE06 single point with band energies (22 atoms, 8 k-points, bands at 6 k-points, spin-polarised): 82 s on 32 vCPUs (Intel Xeon).", "r²SCAN+U+rVV10 single point with independent-particle optics (22 atoms, 48 k-points, 24-point k-mesh for the optics, 363 bands, k·p interpolation between the k-points, spin-polarised): 4.7 min on 16 vCPUs (Intel Xeon).", "r²SCAN+U+rVV10 single point with independent-particle optics (22 atoms, 48 k-points, 1 k-point for the optics, 70 empty bands, spin-polarised): 1.7 min on 16 vCPUs (Intel Xeon).", "Together these used 2.4 vCPU-hours."]}}